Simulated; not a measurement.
{"formula": "Li2Nb4O11", "space_group": "C2/m", "property": "spin–orbit splittings at the band edges", "method": {"name": "r²SCAN with spin–orbit coupling", "program": "dft", "known_error": "In our tests on 11 semiconductors with no atom heavier than tellurium, r²SCAN's split-off energies were typically 5% under the measured ones (in Carrier and Wei, arXiv:cond-mat/0403409), while its gaps are usually too narrow, and its spin splittings have had only one test against measurement (Sakano et al., arXiv:1205.3005)."}, "notes": ["The bands, and so the gap, were made self-consistent with spin–orbit coupling, with no atom moved.", "The crystal has an inversion, which with time reversal keeps every level twofold, so no band's spins are split.", "Coordinates of k are in the reciprocal axes of the conventional cell.", "The remaining notes are on the crystal's structure and ground state.", "In a wide-gap oxide of Ti, V, Nb, Ta, Mo or W, the gap in r²SCAN+rVV10 is typically 0 to 15% below the measured edge of absorption, by our tests."], "values": {"r²SCAN_gap_without_the_coupling_eV": 3.1, "r²SCAN_gap_with_the_coupling_eV": 3.1, "valence_top_at": "near k = (0, 0.5, 0.47)", "conduction_bottom_at": "zone-boundary point k = (1, 0, 0)", "valence_spin_splitting_meV": 0, "valence_spin_splitting_coefficient_α_eV_Å": 0, "conduction_spin_splitting_meV": 0, "conduction_spin_splitting_coefficient_α_eV_Å": 0}, "structure": {"cell": {"a": 15.496, "b": 3.727, "c": 11.072, "beta": 133.59}, "sites": [["Li", "4i", 0.1476, 0, 0.8539], ["Nb", "4i", 0.1709, 0, 0.1832], ["Nb", "4i", 0.3867, 0, 0.6141], ["O", "2a", 0, 0, 0], ["O", "4i", 0.1585, 0, 0.3914], ["O", "4i", 0.2179, 0, 0.0765], ["O", "4i", 0.3433, 0, 0.4117], ["O", "4i", 0.3391, 0, 0.7653], ["O", "4i", 0.4564, 0, 0.2345]], "relaxed_in": "r²SCAN+rVV10", "starting_structure": "a calculated one from the Alexandria database"}, "ground_state": {"method": "r²SCAN+rVV10", "program": "dft", "energy_above_hull_meV_per_atom": 100, "magnetic_order": "none"}, "notes_on_the_results": {"notes": ["Without the coupling, neither edge is a threefold level that lies clear of the other bands, so no split-off energy is given.", "The remaining notes are on the crystal's structure and ground state.", "Another structure of this formula, one from the Materials Project in space group C2/c, lies 45 meV per atom below the crystal."]}, "run_times": {"this_property": ["r²SCAN single point (17 atoms, 48 k-points): 7 s on 4 vCPUs (AMD EPYC).", "r²SCAN single point (17 atoms, 160 k-points): 6 s on 16 vCPUs (AMD EPYC).", "r²SCAN single point with band energies (17 atoms, 48 k-points, bands at 105 k-points): 7 s on 16 vCPUs (AMD EPYC).", "r²SCAN single point with band energies (17 atoms, 48 k-points, bands at 39 k-points): 10 s on 4 vCPUs (AMD EPYC).", "r²SCAN+SOC single point with band energies (17 atoms, 48 k-points, with a search for the band edges over many further k-points): 23 s on 16 vCPUs (AMD EPYC).", "Together these used 11 vCPU-minutes."]}}